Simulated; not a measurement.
{"formula": "Na2Co3O6", "space_group": "C2/m", "property": "magnetic ground state among collinear orders", "method": {"name": "r²SCAN+U (U = 2.3 eV on Co)", "program": "dft", "known_error": "On oxides and halides with a U in our tests, it told rightly whether a magnet has a net moment or is an antiferromagnet in 158 of 184, missed measured ordered moments by 0.3 μB on average, and gave an order to 10 of 11 that really have none. Its competing phases and elements may have used any of our builds. Put on one zero, their energies agreed within 0.13 meV per atom in nine of ten, but about one magnetic run in fifty ended in another state."}, "notes": ["The moments are spins alone, and a site's is that within a sphere whose radius is about 0.4 of its atom's shortest bond.", "A label such as Co1 counts that element's sites, in the structure's order.", "In our tests on oxides, the gap in r²SCAN with a U missed measured ones by 0.5 eV on average, and was about as often too wide as too narrow.", "The nearest spins form triangles, whose three spins can't all be opposed. So a non-collinear order, which this search leaves out, may be lower."], "caution": "Some of these results are doubtful; see the notes after them.", "structure": {"cell": {"a": 4.9, "b": 8.482, "c": 5.593, "beta": 107.3}, "sites": [["Na", "4g", 0, 0.1685, 0], ["Co", "2c", 0, 0, 0.5], ["Co", "4h", 0, 0.334, 0.5], ["O", "4i", 0.2647, 0, 0.3162], ["O", "8j", 0.2256, 0.1659, 0.683]], "relaxed_in": "r²SCAN+U (U = 2.3 eV on Co)", "starting_structure": "a calculated one from the Alexandria database"}, "values": {"magnetic_order": "antiferromagnetic", "kind_of_order_is_decided_in_this_method": true, "net_moment_μB_per_formula_unit": 0.0, "site_moments_μB": {"Co1": [1.06, -1.06]}, "list_of_orders": [{"order": "the ground state's order (spins opposed in 2/3 of the Co1–Co1 pairs at 4.90 Å, all at 5.59 Å and all at 6.24 Å)", "energy_meV_per_magnetic_atom": -5.5}, {"order": "spins opposed in 2/3 of the Co1–Co1 pairs at 4.90 Å, none at 5.59 Å and none at 6.24 Å", "energy_meV_per_magnetic_atom": -5.1}, {"order": "spins opposed in 2/3 of the Co1–Co1 pairs at 4.90 Å, all at 5.59 Å and none at 6.24 Å", "energy_meV_per_magnetic_atom": -4.7}, {"order": "spins opposed in 2/3 of the Co1–Co1 pairs at 4.90 Å, none at 5.59 Å and all at 6.24 Å", "energy_meV_per_magnetic_atom": -4.6}, {"order": "parallel spins", "energy_meV_per_magnetic_atom": 0}]}, "ground_state": {"method": "r²SCAN+U", "program": "dft", "energy_above_hull_meV_per_atom": 0}, "notes_on_the_results": {"notes": ["By their coarse meshes of k-points, the list's energies can be several meV off.", "Spins are opposed in 2/3 of the Co1–Co1 pairs at 4.90 Å and in all at 5.59 Å.", "This is the lowest state found from 12 collinear starts. The list's distances and energies, per magnetic atom, are from rougher runs with fewer k-points, on the structure relaxed from parallel spins. With the two compared states relaxed and with the full k-points, this state lies 5.6 meV per magnetic atom below parallel spins. The list leaves out further states, from −0.2 up. The atoms that count as magnetic here are 1/3 of the Co.", "The electrons with a U may settle in several states, and this is the lowest that a search found in this cell. A run that starts from free atoms' orbitals, with high parallel spins, ends instead in another insulating state with moments of 2.9 μB. That lies 205 meV per atom above the lowest state that a search of the orbitals finds, with both on a starting guess that a learned potential had relaxed and DFT hadn't."]}}